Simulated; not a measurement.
{"formula": "Na2AgP2O7", "space_group": "C2/c", "property": "magnetic ordering temperature, exchange couplings and magnons", "method": {"name": "r²SCAN fit to collinear orders' energies, with a classical Monte Carlo", "program": "The DFT code and UppASD 6.0.2", "known_error": "Our tests had too few crystals with such spins to give its error."}, "notes": ["These values belong to the calculated collinear order, which may well not be the real one, and another order would have others.", "The couplings are from the energies of collinear orders, with the relaxed crystal held. 16 runs were made, in cells of up to 48 atoms. The k-meshes have 30 to 60 points.", "The Curie–Weiss temperature is much rougher than an ordering temperature, and can have the wrong sign where couplings compete.", "A coupling's neighbours are the number of such pairs that an atom of its first site has, on average.", "With the same couplings, quantum spins S would have mean-field and Curie–Weiss temperatures (S + 1)/S times as large as these classical ones.", "The remaining notes are on the crystal's structure and ground state.", "r²SCAN can choose the wrong magnetic order, or give one to a crystal that really has none."], "caution": "Some of these results are doubtful; see the notes after them.", "structure": {"cell": {"a": 14.613, "b": 5.889, "c": 8.192, "beta": 114.56}, "sites": [["Na", "8f", 0.2327, 0.1319, 0.3021], ["Ag", "4a", 0, 0, 0], ["P", "8f", 0.1085, 0.3543, 0.8491], ["O", "4e", 0, 0.5246, 0.25], ["O", "8f", 0.1096, 0.2425, 0.0188], ["O", "8f", 0.1181, 0.1783, 0.7178], ["O", "8f", 0.1874, 0.4652, 0.3945]], "relaxed_in": "r²SCAN", "starting_structure": "a calculated one from the Open Quantum Materials Database"}, "values": {"neel_temperature_K": 6.7, "mean_field_temperature_K": 32, "curie_weiss_temperature_K": -33, "model_keeps_the_order": null, "magnon_bandwidth_meV": null, "mean_spins_with_what_they_induce_μB": {"Ag": 1.0}, "chief_couplings": [{"pair": "Ag–Ag", "distance_Å": 4.1, "neighbours": 2, "spins": "opposed", "J_meV": -4.09}, {"pair": "Ag–Ag", "distance_Å": 7.17, "neighbours": 4, "spins": "opposed", "J_meV": -0.06}, {"pair": "Ag–Ag", "distance_Å": 7.35, "neighbours": 4, "spins": "opposed", "J_meV": -0.01}, {"pair": "Ag–Ag", "distance_Å": 7.88, "neighbours": 2, "spins": "parallel", "J_meV": -0.04}, {"pair": "Ag–Ag", "distance_Å": 8.19, "neighbours": 2, "spins": "parallel", "J_meV": -0.03}]}, "ground_state": {"method": "r²SCAN", "program": "dft", "energy_above_hull_meV_per_atom": 0, "magnetic_order": "antiferromagnetic"}, "notes_on_the_results": {"notes": ["They are fitted to E = −Σ J e·e over pairs of unit vectors, so a positive J favours parallel spins. There are 7 couplings, out to 8.2 Å, which take in those of longer bonds. Of the couplings, 2 are too small to tell from none, and taken as none. The fit misses the energies by 0.01 meV per spin, where those energies span 8.5 meV per spin. Divalent silver is like divalent copper, for which KCuF₃ came out over four times too warm, and it has hardly been tested here.", "All of one atom's couplings add up to: Ag +8.32 meV. In such a sum each counts as positive where it favours this order. In the model, parallel spins lie 8.5 meV per spin above this order, with the structure held.", "Cooled in UppASD, the model ends in another collinear order, 0.03 meV per spin below this order. That gain is 0.6% of the cooled state's energy. In that state the Ag–Ag pairs at 7.35 Å that are opposed in this order have a mean cosine of +1.00, and the Ag–Ag pairs at 7.88 Å that are parallel in this order have a mean cosine of −1.00. The gain is under twice what the fit misses its own energies by, so it doesn't show which state is really lower.", "In a classical Monte Carlo (UppASD) the cooled state orders at 6.7 K, against 32 K in mean field. That state isn't the collinear order that was calculated, but is nearly level with it and has no net moment either, so its temperatures are taken for the crystal's. In one direction its order has next to no stiffness, since its layers or chains are hardly coupled or since couplings cancel, and a lone layer or chain of such spins never quite orders. So the Monte Carlo's figure is only an estimate: the temperature at which the order spreads across the finite sample that was simulated, or across one of its layers. Whether and where the real crystal orders would depend on its anisotropy and on quantum fluctuations, which are left out.", "The remaining notes are on the crystal's structure and ground state.", "Without a U, the gap in r²SCAN of a compound with moments on an open d shell can be several times too narrow."]}, "run_times": {"this_property": ["r²SCAN single point, 16 runs (spin-polarised): from 6 s (24 atoms, 60 k-points) to 79 s (48 atoms, 32 k-points) on 16 vCPUs, summing to 9.2 min.", "UppASD, classical Heisenberg Monte Carlo temperature scan with the model's ground state (2 spins and 14 couplings per cell, supercells of some thousands of spins): 41 s on 16 vCPUs (AMD EPYC).", "Together these used 2.6 vCPU-hours."]}}